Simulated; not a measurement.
{"formula": "CaPt2Sn2", "space_group": "P2_1/m", "property": "electric field gradients and quadrupole couplings", "method": {"name": "r²SCAN", "program": "dft", "known_error": "These runs use's own PAW data, which differ from the ground state's."}, "notes": ["The gradients are for atoms at rest. Vzz is the tensor's principal value of largest size. A coupling is the size of eQVzz/h, for the isotope's tabulated quadrupole moment Q (Stone, IAEA, INDC(NDS)-0833, 2021). A site's number counts its element's sites in the structure's order.", "Spin–orbit coupling is left out, which can move the gradients at and beside Pt and Sn. In our tests it moved some heavy elements' by next to nothing, and Bi's in Bi₂Se₃ by over half."], "caution": "Some of these results are doubtful; see the notes after them.", "values": {"sites": {"Ca": {"Vzz_1e21_V_per_m2": 1.91, "asymmetry": 0.98, "isotope": "43Ca", "quadrupole_coupling_size_MHz": 1.89, "highest_NQR_line_MHz": 0.363}, "Pt1": {"Vzz_1e21_V_per_m2": 4.5, "asymmetry": 0.79, "Vzz_axis": "at 77° to its shortest bond (to Sn)"}, "Pt2": {"Vzz_1e21_V_per_m2": 21.1, "asymmetry": 0.67, "Vzz_axis": "at 56° to its shortest bond (to Sn)"}, "Sn1": {"Vzz_1e21_V_per_m2": 5.85, "asymmetry": 0.65}, "Sn2": {"Vzz_1e21_V_per_m2": -9.02, "asymmetry": 0.3}}}, "structure": {"cell": {"a": 4.775, "b": 4.596, "c": 10.277, "beta": 94.92}, "sites": [["Ca", "2e", 0.2404, 0.25, 0.2435], ["Pt", "2e", 0.2827, 0.25, 0.6292], ["Pt", "2e", 0.8281, 0.25, 0.0047], ["Sn", "2e", 0.3095, 0.25, 0.885], ["Sn", "2e", 0.7589, 0.25, 0.505]], "relaxed_in": "r²SCAN", "starting_structure": "a calculated one, made by putting other elements into a structure from the Materials Project or the Crystallography Open Database and relaxing it with the learned potential PET-OMat"}, "ground_state": {"method": "r²SCAN", "program": "dft", "energy_above_hull_meV_per_atom": 35, "magnetic_order": "none"}, "notes_on_the_results": {"notes": ["By Löwdin's projections in the DFT code, Pt1's d orbitals hold 9.10 electrons, and dxy + dx²−y² − (dxz + dyz)/2 − dz² is +0.05, with z along the axis of Vzz; Pt2's d orbitals hold 9.14 electrons, and dxy + dx²−y² − (dxz + dyz)/2 − dz² is −0.10, with z along the axis of Vzz. These counts move charge from anions to cations, so they compare only between sites with like neighbours, and to about 0.03 electron. A positive imbalance makes Vzz more positive, but uneven p orbitals, which aren't counted, often outweigh it.", "The gradient at Pt1 and Pt2 is what is left of large parts that cancel.", "At Ca, Sn1 and Sn2, a coarser mesh of k-points may change the gradient by up to a quarter, or by 0.04 × 10²¹ V/m² where it is small.", "We haven't compared a gradient at Pt1 and Pt2 with measurement, so the known error doesn't cover it.", "Where the asymmetry is near 1, Vzz's sign and axis say little."]}, "run_times": {"this_property": ["r²SCAN single point with electric field gradients (10 atoms, 1,890 k-points): 68 s on 16 vCPUs (Intel Xeon).", "r²SCAN single point with electric field gradients on a coarser k-mesh as a check (10 atoms, 880 k-points): 1.9 min on 4 vCPUs (Intel Xeon).", "r²SCAN single point (10 atoms, 432 k-points): 16 s on 16 vCPUs (AMD EPYC).", "Together these used 30 vCPU-minutes."]}}